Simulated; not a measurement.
{"formula": "NaGe3P3", "space_group": "Pmc2_1", "property": "an insulator's quasiparticle gap, as photoemission measures it", "method": {"name": "G₀W₀, starting from the crystal as relaxed in r²SCAN", "program": "dft", "settings": {"start": "HSE06"}, "as_run": ["G₀W₀ from HSE06, by the DFT code, on the structure that r²SCAN relaxed in the DFT code, with the screening's full dependence on frequency and without spin–orbit coupling or phonons."], "by_quantity": ["band gap, least direct gap: G₀W₀ from HSE06"], "in_general": "One step of many-body perturbation theory corrects a starting functional's band edges for screened exchange and correlation. Excitons, phonons and spin–orbit coupling, which usually lower absorption edges, are left out. Started from r²SCAN it averaged 0.1 eV above 24 simple solids' measured gaps, and started from HSE06 0.3, scattering by 0.2. From r²SCAN, shallow filled d levels left gaps too narrow, by 1.4 eV in CuCl and 0.5 in ZnO, probably partly because our basis is incomplete. The DFT code calculates the quasiparticle levels. Our own scripts extrapolate them in plane waves and k-points, interpolate the corrections onto the crystal's denser bands, and for heavy atoms may estimate spin–orbit coupling from its effect in r²SCAN."}, "notes": ["G₀W₀ from HSE06, by the DFT code, on the structure that r²SCAN relaxed in the DFT code, with the screening's full dependence on frequency and without spin–orbit coupling or phonons."], "structure": {"cell": {"a": 3.63, "b": 8.412, "c": 10.444}, "sites": [["Na", "2a", 0, 0.1345, 0], ["Ge", "2a", 0, 0.2053, 0.2854], ["Ge", "2a", 0, 0.502, 0.8508], ["Ge", "2b", 0.5, 0.317, 0.5853], ["P", "2a", 0, 0.2725, 0.7209], ["P", "2b", 0.5, 0.129, 0.4226], ["P", "2b", 0.5, 0.434, 0.9875]], "relaxed_in": "r²SCAN", "starting_structure": "a measured one from the Crystallography Open Database"}, "values": {"band_gap_by_G₀W₀_from_HSE06_in_eV": 2.18, "least_direct_gap_by_G₀W₀_from_HSE06_in_eV": 2.42, "excess_of_the_least_direct_gap_over_the_band_gap_by_G₀W₀_from_HSE06_in_eV": 0.24}, "notes_on_the_results": {"notes": ["Band gap by G₀W₀: 2.18 eV, indirect, from the zone-boundary point k = (0, 0, 0.5) to the zone-boundary point k = (0.5, 0, 0). The least direct gap is 2.42 eV, at a point near k = (0, 0, 0.44). In r²SCAN the valence-band top is at the zone-boundary point k = (0, 0.5, 0), where G₀W₀'s band is too near its own top to tell which is higher. Here k is in the reciprocal axes of the conventional cell.", "In HSE06, G₀W₀'s two edge states lie 1.81 eV apart. With bare exact exchange in place of HSE06's exchange and correlation they would lie 6.6 eV apart, so screening takes back 4.4 eV. The quasiparticles' weights Z are 0.78 at the top and 0.80 at the bottom.", "Convergence: 32 k-points, with the screening and the empty bands cut off at 100 eV, give an unconverged 2.15 eV. Extrapolating the mesh, from 20 and 32 points, changes that by −0.01 eV. Extrapolating the basis, by runs with harder PAW files and cutoffs of up to 260 eV on a coarser mesh, from r²SCAN, and by a remainder that is fitted to higher cutoffs in small cells, changes it by +0.05 eV. The numerical error is about ±0.06 eV, mostly from the basis.", "Spin–orbit coupling changes r²SCAN's gap by under 0.02 eV."], "on_the_method": {"caveats": ["The numerical error is about ±0.06 eV, mostly from the basis."], "uncertainty_of_the_calculation": {"band gap": "0.06 eV"}}}, "run_times": {"this_calculation": ["G₀W₀@HSE06 quasiparticle energies with their ground state, 2 runs (14 atoms, 790 bands, 100 eV screening cutoff): 93 s (20 k-points) and 3.7 min (32 k-points) on 16 vCPUs (Intel Xeon).", "G₀W₀@r²SCAN quasiparticle energies with their ground state, 3 runs (14 atoms, 3 k-points): from 73 s (790 bands, 100 eV screening cutoff) to 5.6 min (1,601 bands, 165 eV screening cutoff) on 4 vCPUs (Intel Xeon), summing to 9.2 min.", "G₀W₀@r²SCAN quasiparticle energies with their ground state (14 atoms, 3 k-points, 3,101 bands, 260 eV screening cutoff): 3.4 min on 16 vCPUs (Intel Xeon).", "r²SCAN single point with band energies, 2 runs (14 atoms, 32 k-points): 29 s (bands at 1 k-point) and 44 s (bands at 14 k-points) on 4 vCPUs (Intel Xeon).", "r²SCAN+SOC single point with band energies (14 atoms, 32 k-points, with a search for the band edges over many further k-points): 33 s on 16 vCPUs (Intel Xeon).", "Together these used 3.1 vCPU-hours."]}}